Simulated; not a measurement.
{"formula": "SrP3", "space_group": "C2/m", "property": "orbital make-up of the electronic states", "method": {"name": "r²SCAN, with Löwdin's projections of the states", "program": "our DFT code", "known_error": "In our tests on 61 crystals, our DFT code and VASP agreed within 0.05 eV on a centre and 1 point on a share nine times in ten, but another choice of orbitals often changes a share by 10 to 60% of itself, and typically moves a centre by 0.1 eV, or by 0.3 for an early metal's d and 0.7 for a metal's p."}, "notes": ["Our DFT code projects the states on free atoms' orbitals, made orthogonal by Löwdin's method, and our own script averages over energy, so counts and shares are approximate.", "A shell's centre is the mean energy of the middle 80% of its filled states, over all its element's atoms, and its marks are the means around their 10% and 90% points. Its count includes its share of the bonds, so a formally empty shell has one too.", "Energies are from the Fermi level, and states are counted down to −17 eV. A shell may have gaps between its marks, so its centre is a mean and needn't be a level. Weight in a distant band can pull a mark far out, and the centre too.", "Densities of states are of both spins, and are converged to about 5%, except beside narrow peaks and in dips. Those at the Fermi level are averaged over about 0.1 eV, so beside a steep edge they take in its tail.", "The rest of the states lies in shells that aren't named, such as most elements' outer s, or in no orbital, as between the atoms. Most metals' empty p shells aren't projected on, so their neighbours' counts and shares take in part of that weight.", "The empty d shell of Sr is projected on for the shares, and not for the counts.", "The d shell of Sr is wide enough to take in part of the neighbours' states, so its weight at the Fermi level can be too high.", "The remaining notes are on the crystal's structure and ground state.", "The measured crystal that matches it was made under high pressure, and may be only metastable at normal pressure."], "caution": "The crystal's structure or ground state is in some doubt; see the notes after the results.", "structure": {"cell": {"a": 9.2, "b": 7.342, "c": 5.748, "beta": 113.32}, "sites": [["Sr", "4i", 0.1624, 0, 0.3545], ["P", "4i", 0.4874, 0, 0.1884], ["P", "8j", 0.1406, 0.2462, 0.8216]], "relaxed_in": "r²SCAN", "starting_structure": "a measured one from the Crystallography Open Database"}, "values": {"filled_shells": {"P 3p": {"electrons_per_atom": 3.7, "centre_eV": -4.25, "lower_mark_eV": -9.5, "upper_mark_eV": -1.5}}, "states_at_the_fermi_level_per_eV_per_atom": 0.006, "mean_states_per_eV_per_atom_in_ranges_from_the_fermi_level": {"−1.5 to 0 eV": 0.19, "−0.3 to 0 eV": 0.032, "0 to 0.3 eV": 0.006, "0 to 1.5 eV": 0.3}, "shares_at_the_fermi_level_percent": {"P 3p": 82, "Sr 4d": 8, "the rest": 10}, "states_at_the_fermi_level_per_eV_per_atom_of_its_element": {"Sr 4d": 0.002, "P 3p": 0.006}}, "ground_state": {"method": "r²SCAN", "program": "our DFT code", "energy_above_hull_meV_per_atom": 0, "magnetic_order": "none"}, "notes_on_the_results": {"notes": ["Within 1.5 eV of the Fermi level the density of states, per eV and atom and averaged over about 0.1 eV, is highest (0.78) at the lower end of that range. Within 1.5 eV of the Fermi level it is lowest (0.003) at +0.05 eV.", "The remaining notes are on the crystal's structure and ground state.", "The ground state's bands, in r²SCAN, touch or overlap only slightly, and that functional can close a real gap."]}, "run_times": {"this_property": ["Our DFT code, r²SCAN single point with density of states, 2 runs (8 atoms, 6×6×6 k-mesh, 1,872-point k-mesh for the density of states): 15 to 18 s each on 16 vCPUs (AMD EPYC).", "Of these, the runs added for the analysis of the shells used 4.8 vCPU-minutes.", "Of these, the runs added for the analysis of the Fermi level used 4.0 vCPU-minutes."]}}